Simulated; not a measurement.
{"formula": "C10H10Br2N6O2Zn", "space_group": "P2_1/m", "property": "band gap", "method": {"name": "HSE06, without phonons or spin–orbit coupling, but for the values that name the coupling", "program": "dft", "known_error": ""}, "notes": ["HSE06's band edges were sought on its k-mesh, at points where the ground state's bands lie at or near their edges, and where its own levels pointed to a narrower gap. So a place that symmetry doesn't fix is usually taken from those bands, and is only rough.", "Coordinates of k are in the reciprocal axes of the conventional cell."], "values": {"band_gap_eV": 3.26, "gap_type": "indirect", "valence_top_at": "zone-boundary point k = (0.5, 0, −0.5)", "conduction_bottom_at": "near k = (0.26, 0, 0)", "least_direct_gap_eV": 3.32, "least_direct_gap_at": "zone-boundary point k = (0.5, 0, 0)", "band_gap_with_spin_orbit_eV": 3.2}, "structure": {"cell": {"a": 5.384, "b": 18.95, "c": 7.028, "beta": 105.6}, "sites": [["Zn", "2e", 0.1703, 0.25, 0.1773], ["C", "4f", 0.2123, 0.6007, 0.7274], ["C", "4f", 0.3964, 0.6484, 0.7005], ["C", "4f", 0.3767, 0.1342, 0.9754], ["C", "4f", 0.4392, 0.586, 0.048], ["C", "4f", 0.4705, 0.5525, 0.2457], ["O", "4f", 0.3221, 0.0589, 0.6255], ["N", "4f", 0.2328, 0.5697, 0.9009], ["N", "4f", 0.2693, 0.5166, 0.2707], ["N", "4f", 0.4009, 0.1654, 0.1498], ["H", "4f", 0.0461, 0.5885, 0.6055], ["H", "4f", 0.1048, 0.5119, 0.1608], ["H", "4f", 0.2141, 0.1489, 0.8534], ["H", "4f", 0.2846, 0.0095, 0.4015], ["H", "4f", 0.3803, 0.6738, 0.5593], ["Br", "2e", 0.1623, 0.25, 0.5074], ["Br", "2e", 0.8201, 0.25, 0.8969]], "relaxed_in": "r²SCAN+rVV10", "starting_structure": "a measured one from the Crystallography Open Database"}, "ground_state": {"method": "r²SCAN+rVV10", "program": "dft", "energy_above_hull_meV_per_atom": 192, "band_gap_eV": 2.38, "magnetic_order": "none"}, "notes_on_the_results": {"notes": ["The gap with spin–orbit coupling is HSE06's, less the 0.06 eV that the coupling takes from the gap in r²SCAN on this structure.", "The remaining notes are on the crystal's structure and ground state.", "Its volume ends 7% smaller than in the measured structure from which it began. The calculation leaves out thermal and zero-point expansion."]}, "run_times": {"this_property": ["HSE06 single point with band energies (62 atoms, 18 k-points, bands at 7 k-points): 79 s on 32 vCPUs (Intel Xeon).", "r²SCAN single point, 2 runs (62 atoms): 9 s (16 k-points) and 39 s (60 k-points) on 16 vCPUs (Intel Xeon).", "r²SCAN single point with band energies, 2 runs (62 atoms, 16 k-points): 29 s (bands at 40 k-points) and 35 s (bands at 53 k-points) on 16 vCPUs (Intel Xeon).", "r²SCAN+SOC single point with band energies (62 atoms, 16 k-points, with a search for the band edges over many further k-points): 22 s on 16 vCPUs (AMD EPYC).", "Together these used 78 vCPU-minutes.", "Of these, the runs added for a study of the band edges with spin–orbit coupling (methods run: r²SCAN, r²SCAN+SOC) used 36 vCPU-minutes.", "A calculation may also rest on runs that weren't added for it."]}}